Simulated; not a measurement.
{"fragment": "CCHCC", "formula": "C4H", "face": "RuAl(110)", "about": "Part of a network of reactions for the thermal atomic layer deposition of RuAl on itself. The slab was cut from the crystal at rev-vdW-DF2's lattice (a = 2.993 Å), and is 6.3 Å thick, with its lowest 50% of atoms held and Al and Ru outermost. In rev-vdW-DF2 its surface energy is 42% above that of the lowest face that was tried, (100), at chemical potentials midway between those of the film's equilibria with its two neighbouring solids. In rev-vdW-DF2's tests of this slab with Cl, CO and an adatom, a finer k-mesh than the energies' moved an energy of adsorption by up to 0.007 eV (0.4%), a wider cell (where the site was the same) by 0.01 eV (0.6%), and more held layers by 0.05 eV (2.7%), where the percentages are of those energies' mean size. The clean slab has no moment in rev-vdW-DF2, but r²SCAN+rVV10 has a magnetic state that is 1 meV an atom lower, which isn't used.", "method": "Plane-wave PAW DFT. rev-vdW-DF2 made the structures and vibrations, from starts that learned potentials proposed, and r²SCAN+rVV10, optB88-vdW and RPBE are single points on those structures. optB88-vdW is close kin to rev-vdW-DF2, so their agreement shows little, and RPBE has no dispersion, so it binds large fragments too weakly. A star marks what is adsorbed. Each fragment is alone in its cell on a clean face, where a film that grows is crowded and rough. Energies are electronic, with no zero-point energy unless they say so. The slab is Al32Ru32, with its lowest 32 atoms held, in a cell of 1.01 nm² by 22.5 Å, with a dipole correction. Its k-mesh is 2×2 shifted for structures and 3×3 for energies, which are extrapolated from a Gaussian smearing of 0.2 eV. Each energy had a search for lower electronic states. rev-vdW-DF2's also tested for a magnet, and the other methods have spin only where it found one. Free molecules and solids were relaxed in rev-vdW-DF2 too, in cells and meshes of their own, and each method has one cutoff for them and the slab. Atoms count as bonded within 1.22 times the sum of their covalent radii plus 0.1 Å, and hollows of different stacking aren't told apart. Wavenumbers are with the slab held still, so by the reduced mass the stretch of a bond to one of its atoms is too low, by up to about half where that atom is much the lighter.", "search": "The learned potential PET-MAD relaxed 112 starts, which were made by docking it at random sites. It then tried 64 changes to the lowest. Another learned potential relaxed 144 more starts. DFT relaxed 5 of the proposed structures.", "known_errors": ["Against 9 binding energies of H, O and small molecules on Ru, Rh and Ir, derived from measurements, the mean absolute error was 0.33 eV (29% of the mean size) in rev-vdW-DF2, 0.49 (43%) in r²SCAN+rVV10, 0.33 (29%) in optB88-vdW and 0.29 (25%) in RPBE. In rev-vdW-DF2, all of them were too strong. RPBE's error is mostly that of NH₃ and two alkanes, which it binds too weakly or not at all. In rev-vdW-DF2, 7 differences between them of over 0.2 eV (0.61 on average) were 25% off, and 100% had the right sign. So rev-vdW-DF2 missed our pass mark (0.2 eV and 25%, with differences under 50% off and 85% right in sign). Trends between faces are barely tested. No measured case had a halogen, a precursor or a large ligand, or was on Mo or a compound.", "A random 75 early fragments were searched again, about three times as hard and from another seed. In rev-vdW-DF2 that found a state over 0.1 eV lower (3% of a mean formation energy) in 6 of them, by at most 0.8 eV. The larger ones among them had had about 50 to 65 starts on PET-MAD, where later ones have 112."], "first_starts_that_became_something_else_on_PET-MAD": {"cyclo[C(C)CCH]*": 2, "cyclo[CCCH(C)]*": 1, "CHCCC*": 1}, "formation_energy_eV": {"reaction": "4 CH4(g) → CCHCC* + 7.5 H2(g)", "rev-vdW-DF2": 5.26, "r²SCAN+rVV10": 5.69, "optB88-vdW": 5.39, "RPBE": 6.48, "range": "1.22 eV, 21% of their mean size (0.43 eV without RPBE)", "signs": "agree"}, "in_rev-vdW-DF2": {"bonded": "C to 2 Al and 1 Ru (×2); C to 1 Ru; C to 1 Al and 2 Ru", "bonds_to_the_slab_Å": {"C1–Ru(s)": [1.93], "C1–Al(s)": [2.17, 2.29], "C2–Ru(s)": [2.21], "C2–Al(s)": [2.38, 2.53], "C3–Ru(s)": [2.19], "C5–Ru(s)": [1.91, 2.06], "C5–Al(s)": [2.25]}, "own_bonds_Å": {"C1–C2": 1.32, "C2–C3": 1.42, "C3–H4": 1.09, "C3–C5": 1.44}, "bader_charge_e": -1.76, "bader_charges_e": {"C1": -0.64, "C2": -0.5, "C3": -0.0, "H4": 0.09, "C5": -0.71}, "work_function_eV": {"clean": 4.91, "with_it": 4.74}, "d_band_centre_of_the_bonded_atoms_when_clean_eV": -0.83, "largest_move_of_a_slab_atom_Å": 0.15, "wavenumbers_cm-1": "173 249 268 329 363 421 487 495 550 781 963 1137 1224 1636 3062", "poses_and_their_eV_above_it_on_the_structures_mesh": [["C to 1 Al and 2 Ru (×2); C to 2 Al and 1 Ru; C to 1 Ru", -0.04], ["C to 2 Al and 1 Ru (×2); C to 1 Ru; C to 1 Al and 2 Ru", 0.0], ["C to 1 Al and 2 Ru (×2); C to 1 Al", 0.02], ["C to 1 Al and 2 Ru (×2); C to 1 Al and 1 Ru; C to 1 Ru", 0.04], ["C to 1 Al and 2 Ru (×2); C to 1 Ru", 0.32]], "structure_Å": "C1 0.00 0.00 1.37; C2 -1.01 0.79 1.69; C3 -1.80 1.86 2.17; H4 -2.45 1.80 3.04; C5 -1.67 3.01 1.31; Al(s) -1.52 -1.00 -0.02; Al(s) 0.38 1.58 -0.07; Ru(s) 1.11 -0.91 0.08; Ru(s) -2.33 1.51 0.07; Al(s) -3.25 3.99 0.04; Ru(s) -0.60 3.97 0.06"}, "run_times": ["a search for a fragment's poses with the learned potential PET-MAD (69 atoms): 364 s on 16 vCPUs (Intel Xeon).", "relaxations with a learned potential, and not DFT (69 atoms): 17 s on one shared H100.", "rev-vdW-DF2 relaxation of a slab, 6 runs (64 to 69 atoms): 22 to 64 s each on 16 vCPUs (AMD EPYC).", "rev-vdW-DF2 single point on a slab, with a search for lower electronic states, 4 runs (64 to 69 atoms): 40 to 566 s each on 16 vCPUs (AMD EPYC, Intel Xeon).", "r²SCAN+rVV10 single point on a slab, with a search for lower electronic states, 2 runs (64 to 69 atoms): 60 to 198 s each on 16 vCPUs (AMD EPYC, Intel Xeon).", "optB88-vdW single point on a slab, with a search for lower electronic states, 2 runs (64 to 69 atoms): 61 to 116 s each on 16 vCPUs (Intel Xeon).", "RPBE single point on a slab, with a search for lower electronic states, 2 runs (64 to 69 atoms): 22 to 24 s each on 16 vCPUs (AMD EPYC, Intel Xeon).", "rev-vdW-DF2 force constants of an adsorbate by finite differences in the DFT code (69 atoms): 308 s on 16 vCPUs (AMD EPYC)."]}